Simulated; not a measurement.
{"formula": "CaLaMnSnO6", "space_group": "P1", "property": "band gap", "method": {"name": "HSE06, without phonons or spin–orbit coupling, but for the values that name the coupling", "program": "dft", "known_error": "In our tests on 44 magnetic insulators of 3d metals, HSE06 missed the measured gap, mostly an edge of absorption, by 0.7 eV on average, and was usually too wide."}, "notes": ["The least direct gap is taken within one spin.", "HSE06's band edges were sought on its k-mesh, at points where the ground state's bands lie at or near their edges, and where its own levels pointed to a narrower gap. So a place that symmetry doesn't fix is usually taken from those bands, and is only rough.", "That is with the moments along c, and is only an estimate, since a magnet's band edges may be other states in the two methods.", "Coordinates of k are in the reciprocal axes of the conventional cell.", "The remaining notes are on the crystal's structure and ground state.", "r²SCAN+U can choose the wrong magnetic order, or give one to a crystal that really has none.", "With a U, an order of the d orbitals can distort a crystal far more than it really does."], "caution": "The crystal's structure or ground state is in some doubt; see the notes after the results.", "structure": {"cell": {"a": 5.617, "b": 5.745, "c": 7.746, "alpha": 89.4, "beta": 89.52, "gamma": 86.14}, "sites": [["Ca", "1a", 0, 0, 0], ["Ca", "1a", 0.4891, 0.6028, 0.4982], ["La", "1a", 0.0069, 0.0951, 0.5012], ["La", "1a", 0.5189, 0.509, 0.0011], ["Mn", "1a", 0.0059, 0.5537, 0.2522], ["Mn", "1a", 0.5034, 0.0508, 0.7513], ["Sn", "1a", 0.0071, 0.5519, 0.7503], ["Sn", "1a", 0.5038, 0.0496, 0.2492], ["O", "1a", 0.0918, 0.5827, 0.0099], ["O", "1a", 0.2028, 0.8294, 0.7036], ["O", "1a", 0.2211, 0.8563, 0.2945], ["O", "1a", 0.2945, 0.3574, 0.2977], ["O", "1a", 0.314, 0.3401, 0.6999], ["O", "1a", 0.409, 0.0797, 0.9912], ["O", "1a", 0.589, 0.0175, 0.5094], ["O", "1a", 0.7061, 0.7706, 0.8011], ["O", "1a", 0.7149, 0.7445, 0.2088], ["O", "1a", 0.7893, 0.2393, 0.2022], ["O", "1a", 0.8164, 0.2696, 0.8008], ["O", "1a", 0.9098, 0.5251, 0.4929]], "relaxed_in": "r²SCAN+U (U = 1.7 eV on Mn)", "starting_structure": "a calculated one from the Alexandria database"}, "values": {"band_gap_eV": 2.39, "gap_type": "indirect", "valence_top_at": "Γ", "conduction_bottom_at": "near k = (0.24, 0.24, 0.04)", "least_direct_gap_eV": 2.49, "least_direct_gap_at": "Γ", "band_gap_with_spin_orbit_eV": 2.39, "sizes_of_the_largest_moments_within_atomic_spheres_μB": {"Mn": 3.34}}, "ground_state": {"method": "r²SCAN+U", "program": "dft", "energy_above_hull_meV_per_atom": 40, "band_gap_eV": 1.09, "band_gap_with_spin_orbit_eV": 1.09, "magnetic_order": "ferromagnetic", "kind_of_order_is_decided_in_this_method": false}, "notes_on_the_results": {"notes": ["Both edges belong to the majority spin.", "Spin–orbit coupling doesn't change the gap in r²SCAN+U on this structure, and so is taken not to change HSE06's.", "The remaining notes are on the crystal's structure and ground state.", "The crystal's relaxation began in space group Pc with 20 atoms in the primitive cell, and didn't keep that symmetry.", "The magnetic order is undecided, since an order that lay near or below parallel spins in rougher runs has no final run on this structure.", "The gap depends on the magnetic order: on the k-points of the final runs in r²SCAN+U, an order with opposed spins at +1.9 meV per Mn has a gap about 0.6 eV wider than the given order's."]}, "run_times": {"this_property": ["HSE06 single point with band energies (20 atoms, 32 k-points, bands at 1 k-point, spin-polarised): 1.8 min on 16 vCPUs (AMD EPYC)."]}}